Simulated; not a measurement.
{"formula": "GaF3", "space_group": "R-3c", "property": "an insulator's quasiparticle gap, as photoemission measures it", "method": {"name": "G₀W₀, starting from the crystal as relaxed in r²SCAN", "program": "dft", "settings": {"start": "PBE"}, "as_run": ["G₀W₀ from PBE, by the DFT code, on the structure that r²SCAN relaxed in the DFT code, with the screening's full dependence on frequency and without spin–orbit coupling or phonons."], "by_quantity": ["band gap, least direct gap: G₀W₀ from PBE"], "in_general": "One step of many-body perturbation theory corrects a starting functional's band edges for screened exchange and correlation. Excitons, phonons and spin–orbit coupling, which usually lower absorption edges, are left out. Started from r²SCAN it averaged 0.1 eV above 24 simple solids' measured gaps, and started from HSE06 0.3, scattering by 0.2. From r²SCAN, shallow filled d levels left gaps too narrow, by 1.4 eV in CuCl and 0.5 in ZnO, probably partly because our basis is incomplete. The DFT code calculates the quasiparticle levels. Our own scripts extrapolate them in plane waves and k-points, interpolate the corrections onto the crystal's denser bands, and for heavy atoms may estimate spin–orbit coupling from its effect in r²SCAN.", "caveats": ["One step of GW depends on its start. From PBE it usually leaves gaps too narrow, most with shallow filled d levels, or where it more than doubles PBE's gap."]}, "notes": ["G₀W₀ from PBE, by the DFT code, on the structure that r²SCAN relaxed in the DFT code, with the screening's full dependence on frequency and without spin–orbit coupling or phonons."], "caution": "Some of these results are doubtful; see the notes after them.", "structure": {"cell": {"a": 4.936, "c": 13.1}, "sites": [["Ga", "6b", 0, 0, 0], ["F", "18e", 0.3805, 0, 0.25]], "relaxed_in": "r²SCAN", "starting_structure": "a measured one from the Crystallography Open Database"}, "values": {"band_gap_by_G₀W₀_from_PBE_in_eV": 9.63, "least_direct_gap_by_G₀W₀_from_PBE_in_eV": 9.68, "excess_of_the_least_direct_gap_over_the_band_gap_by_G₀W₀_from_PBE_in_eV": 0.04}, "notes_on_the_results": {"notes": ["Band gap by G₀W₀: 9.63 eV, indirect, from a point near k = (0.15, 0.11, 0.04) to Γ. The least direct gap is 9.68 eV, at Γ. Other k-points, in another valley or along a flat band, lie so near an edge in energy that whether the gap is direct is too close to tell. Taken at face value, the valence band is 0.02 eV lower at the zone-boundary point k = (0, 0.5, 1) than at a point near k = (0.15, 0.11, 0.04). Here k is in the reciprocal axes of the conventional cell.", "In PBE, G₀W₀'s two edge states lie 5.30 eV apart. With bare exact exchange in place of PBE's exchange and correlation they would lie 18.5 eV apart, so screening takes back 8.8 eV. The quasiparticles' weights Z are 0.79 at the top and 0.87 at the bottom.", "Convergence: 64 k-points, with the screening and the empty bands cut off at 100 eV, give an unconverged 9.15 eV. Extrapolating the mesh, from 27 and 64 points, changes that by −0.02 eV. Extrapolating the basis, by runs with harder PAW files and cutoffs of up to 400 eV on a coarser mesh, and by a remainder that is fitted to higher cutoffs in small cells, changes it by +0.51 eV. An edge lies between the mesh's points, where the correction is interpolated. The numerical error is about ±0.10 eV, mostly from the basis.", "Spin–orbit coupling changes r²SCAN's gap by under 0.02 eV."], "on_the_method": {"caveats": ["An edge lies between the mesh's points, where the correction is interpolated. The numerical error is about ±0.10 eV, mostly from the basis."], "uncertainty_of_the_calculation": {"band gap": "0.1 eV"}}}, "run_times": {"this_calculation": ["G₀W₀@PBE quasiparticle energies with their ground state, 5 runs (8 atoms): from 8 s (2×2×2 k-mesh, 243 bands, 100 eV screening cutoff) to 2.1 min (2×2×2 k-mesh, 919 bands, 260 eV screening cutoff) on 4 vCPUs (AMD EPYC), summing to 4.9 min.", "G₀W₀@PBE quasiparticle energies with their ground state (8 atoms, 2×2×2 k-mesh, 1,716 bands, 400 eV screening cutoff): 3.4 min on 16 vCPUs (AMD EPYC).", "r²SCAN single point with band energies, 2 runs (8 atoms, 100 k-points): 3 s (bands at 2 k-points) and 4 s (bands at 14 k-points) on 4 vCPUs (AMD EPYC).", "r²SCAN+SOC single point with band energies (8 atoms, 100 k-points, with a search for the band edges over many further k-points): 11 s on 16 vCPUs (AMD EPYC).", "Together these used 77 vCPU-minutes."]}}